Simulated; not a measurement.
{"formula": "La4Ir7Ge6", "space_group": "Im-3m", "property": "orbital make-up of the electronic states", "method": {"name": "r²SCAN, with Löwdin's projections of the states", "program": "our DFT code", "known_error": "In our tests on 61 crystals, our DFT code and VASP agreed within 0.05 eV on a centre and 1 point on a share nine times in ten, but another choice of orbitals often changes a share by 10 to 60% of itself, and typically moves a centre by 0.1 eV, or by 0.3 for an early metal's d and 0.7 for a metal's p."}, "notes": ["Our DFT code projects the states on free atoms' orbitals, made orthogonal by Löwdin's method, and our own script averages over energy, so counts and shares are approximate.", "A shell's centre is the mean energy of the middle 80% of its filled states, over all its element's atoms, and its marks are the means around their 10% and 90% points. Its count includes its share of the bonds, so a formally empty shell has one too.", "Energies are from the Fermi level, and states are counted down to −12 eV, or −17 for La 5d, Ge 4s and Ge 4p. A shell may have gaps between its marks, so its centre is a mean and needn't be a level. Weight in a distant band can pull a mark far out, and the centre too.", "Densities of states are of both spins, and are converged to about 5%, except beside narrow peaks and in dips. Those at the Fermi level are averaged over about 0.1 eV, so beside a steep edge they take in its tail.", "The rest of the states lies in shells that aren't named, such as most elements' outer s, or in no orbital, as between the atoms. Most metals' empty p shells aren't projected on, so their neighbours' counts and shares take in part of that weight.", "The d shell of La is wide enough to take in part of the neighbours' states, so its weight in the filled states and at the Fermi level can be too high.", "The f shell of La is empty in the free atom, so its count is mixed in from other states, and its weight in the filled states and at the Fermi level depends much on the projection.", "These states are calculated without spin–orbit coupling, which would split Ir 5d."], "structure": {"cell": {"a": 8.613}, "sites": [["La", "8c", 0.25, 0.25, 0.25], ["Ir", "2a", 0, 0, 0], ["Ir", "12d", 0.25, 0, 0.5], ["Ge", "12e", 0.3302, 0, 0]], "relaxed_in": "r²SCAN", "starting_structure": "a calculated one from the Alexandria database"}, "values": {"filled_shells": {"La 5d": {"electrons_per_atom": 2.2, "centre_eV": -3.51, "lower_mark_eV": -8.0, "upper_mark_eV": -0.8}, "La 4f": {"electrons_per_atom": 0.3, "centre_eV": -2.34, "lower_mark_eV": -4.7, "upper_mark_eV": -0.8}, "Ir 5d": {"electrons_per_atom": 8.0, "centre_eV": -2.88, "lower_mark_eV": -5.0, "upper_mark_eV": -1.4}, "Ge 4s": {"electrons_per_atom": 1.4, "centre_eV": -9.17, "lower_mark_eV": -11.1, "upper_mark_eV": -4.7}, "Ge 4p": {"electrons_per_atom": 2.8, "centre_eV": -3.6, "lower_mark_eV": -7.8, "upper_mark_eV": -1.1}}, "states_at_the_fermi_level_per_eV_per_atom": 0.43, "mean_states_per_eV_per_atom_in_ranges_from_the_fermi_level": {"−1.5 to 0 eV": 0.44, "−0.3 to 0 eV": 0.33, "0 to 0.3 eV": 0.44, "0 to 1.5 eV": 0.37}, "shares_at_the_fermi_level_percent": {"Ir 5d": 38, "La 5d": 28, "Ge 4p": 20, "Ge 4s": 3, "La 4f": 2, "the rest": 10}, "states_at_the_fermi_level_per_eV_per_atom_of_its_element": {"La 5d": 0.51, "La 4f": 0.038, "Ir 5d": 0.4, "Ge 4s": 0.034, "Ge 4p": 0.25}}, "ground_state": {"method": "r²SCAN", "program": "our DFT code", "energy_above_hull_meV_per_atom": 77, "magnetic_order": "none"}, "notes_on_the_results": {"notes": ["Within 1.5 eV of the Fermi level the density of states, per eV and atom and averaged over about 0.1 eV, is highest (1.09) at the lower end of that range. Within 1.5 eV of the Fermi level it is lowest (0.24) at +0.60 eV."]}, "run_times": {"this_property": ["Our DFT code, r²SCAN single point with density of states (17 atoms, 6×6×6 k-mesh, 11×11×11 k-mesh for the density of states): 33 s on 16 vCPUs (Intel Xeon)."]}}